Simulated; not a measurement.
{"formula": "BaLa2BeO5", "space_group": "P2_1/c", "property": "band gap", "method": {"name": "HSE06, without phonons or spin–orbit coupling, but for the values that name the coupling", "program": "dft"}, "values": {"band_gap_eV": 5.41, "gap_type": "direct", "valence_top_at": "Γ", "conduction_bottom_at": "Γ", "least_direct_gap_eV": 5.41, "band_gap_with_spin_orbit_eV": 5.4}, "structure": {"cell": {"a": 7.508, "b": 6.819, "c": 9.905, "beta": 90.69}, "sites": [["Ba", "4e", 0.0196, 0.0825, 0.3276], ["La", "4e", 0.2539, 0.5915, 0.4774], ["La", "4e", 0.4764, 0.083, 0.3246], ["Be", "4e", 0.259, 0.1922, 0.5969], ["O", "4e", 0.0702, 0.1938, 0.0629], ["O", "4e", 0.2747, 0.5159, 0.011], ["O", "4e", 0.275, 0.1315, 0.766], ["O", "4e", 0.2819, 0.6656, 0.7166], ["O", "4e", 0.4388, 0.1825, 0.0645]], "relaxed_in": "r²SCAN", "starting_structure": "a measured one from the Crystallography Open Database"}, "ground_state": {"method": "r²SCAN", "program": "dft", "energy_above_hull_meV_per_atom": 0, "band_gap_eV": 4.43, "magnetic_order": "none"}, "notes_on_the_results": {"notes": ["The gap with spin–orbit coupling is HSE06's, less the 0.01 eV that the coupling takes from the gap in r²SCAN on this structure."], "on_the_method": {"known_error": "In our tests on crystals other than halides to which it gave 4 to 6 eV, HSE06 missed 14 measured band gaps by 0.4 eV on average, nearly always too narrow, and 28 edges of absorption by as much, either way."}}, "run_times": {"this_property": ["HSE06 single point with band energies (36 atoms, 12 k-points, bands at 7 k-points): 35 s on 16 vCPUs (AMD EPYC).", "r²SCAN+SOC single point with band energies (36 atoms, 24 k-points, with a search for the band edges over many further k-points): 79 s on 16 vCPUs (AMD EPYC).", "Together these used 30 vCPU-minutes.", "Of these, the runs added for a study of the band edges with spin–orbit coupling (methods run: r²SCAN+SOC) used 21 vCPU-minutes.", "A calculation may also rest on runs that weren't added for it."]}}